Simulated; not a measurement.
{"formula": "SrMg3Ge2", "space_group": "C2/m", "property": "relaxed structure and formation energy", "method": {"name": "r²SCAN", "program": "dft", "known_error": "On alloys and other crystals with few anions or none in our tests, it missed measured formation enthalpies by 0.05 eV per atom and volumes by 1.5% on average. Its competing phases and elements may have used one too. Put on one zero, their energies agreed within 0.13 meV per atom in nine of ten, but about one magnetic run in fifty ended in another state."}, "notes": ["A learned potential took the relaxation's first steps, and DFT finished it. No distortion of lower symmetry was looked for, except any that an order of spins or orbitals brings, so the crystal may be unstable against one.", "The hull is built from a list of measured and predicted phases of these elements, in the same method. Most of those were relaxed by a learned potential and then loosely by DFT, which in a few left the potential's cell as it was.", "The states at the Fermi level are averaged over about 0.1 eV.", "A label such as Sr1 counts that element's sites, in the structure's order.", "Our list of phases has no other structure of this formula, so none was compared."], "structure": {"cell": {"a": 17.956, "b": 4.374, "c": 10.989, "beta": 104.04}, "sites": [["Sr", "2a", 0, 0, 0], ["Sr", "4i", 0.1543, 0, 0.7042], ["Mg", "2d", 0, 0.5, 0.5], ["Mg", "4i", 0.0426, 0, 0.3422], ["Mg", "4i", 0.214, 0, 0.3931], ["Mg", "4i", 0.3229, 0, 0.0264], ["Mg", "4i", 0.3762, 0, 0.7872], ["Ge", "4i", 0.1971, 0, 0.1359], ["Ge", "4i", 0.3567, 0, 0.5329], ["Ge", "4i", 0.4667, 0, 0.2101]], "relaxed_in": "r²SCAN", "before_relaxation": {"source": "a calculated one from the Alexandria database", "space_group": "C2/m", "cell": {"a": 18.095, "b": 4.382, "c": 11.078, "beta": 104.36}, "sites": [["Sr", "2a", 0, 0, 0], ["Sr", "4i", 0.1549, 0, 0.7039], ["Mg", "2d", 0, 0.5, 0.5], ["Mg", "4i", 0.0423, 0, 0.3443], ["Mg", "4i", 0.2142, 0, 0.3923], ["Mg", "4i", 0.3231, 0, 0.0272], ["Mg", "4i", 0.3765, 0, 0.7885], ["Ge", "4i", 0.1977, 0, 0.1356], ["Ge", "4i", 0.3574, 0, 0.5335], ["Ge", "4i", 0.4663, 0, 0.2093]]}}, "values": {"formation_energy_eV_per_atom": -0.444, "energy_above_hull_meV_per_atom": 51, "cohesive_energy_eV_per_atom": 2.89, "band_gap_eV": 0.0, "states_at_fermi_level_per_eV_per_atom": 0.29, "unenhanced_sommerfeld_coefficient_mJ_per_K2_per_mol_of_atoms": 0.69, "density_g_per_cm3": 3.64, "volume_Å3_per_atom": 23.26, "magnetic_order": "none", "dimensions_of_bonding": 3, "is_polar": false, "nearest_neighbours_Å": {"Mg–Ge": 2.65, "Sr–Ge": 3.34}, "neighbours": {"Sr1": "6 Ge (4 at 3.34 and 2 at 3.49 Å) and 10 Mg (4 at 3.56, 2 at 3.65 and 4 at 3.93 Å)", "Sr2": "6 Ge (4 at 3.37 and 2 at 3.57 Å) and 9 Mg at 3.45 to 3.87 Å", "Mg1": "4 Ge (2 at 2.68 and 2 at 3.10 Å), 4 Mg at 3.00 Å and 4 Sr at 3.80 Å", "Mg2": "4 Ge (2 at 2.79 and 2 at 2.96 Å), 5 Mg (1 at 2.99, 2 at 3.00 and 2 at 3.15 Å) and 2 Sr at 3.45 and 3.65 Å", "Mg3": "4 Ge (1 at 2.65, 2 at 2.75 and 1 at 2.77 Å), 5 Mg (1 at 2.99, 2 at 3.13 and 2 at 3.24 Å) and 3 Sr (2 at 3.57 and 1 at 3.82 Å)", "Mg4": "4 Ge (2 at 2.79, 1 at 2.81 and 1 at 2.87 Å), 3 Mg (1 at 3.01 and 2 at 3.35 Å) and 4 Sr (2 at 3.62 and 2 at 3.93 Å)", "Mg5": "4 Ge (1 at 2.73, 2 at 2.79 and 1 at 2.81 Å), 5 Mg (1 at 3.01, 2 at 3.13 and 2 at 3.15 Å) and 3 Sr (2 at 3.56 and 1 at 3.87 Å)", "Ge1": "6 Mg (1 at 2.77, 4 at 2.79 and 1 at 2.81 Å) and 3 Sr (1 at 3.49 and 2 at 3.57 Å)", "Ge2": "7 Mg at 2.65 to 2.96 Å and 2 Sr at 3.37 Å", "Ge3": "5 Mg at 2.79 to 3.10 Å and 4 Sr (2 at 3.34 and 2 at 3.37 Å)"}, "shortest_distances_of_other_pairs_Å": {"Ge–Ge": 3.7}, "lowest_mixture_of_other_formulas": [{"formula": "Mg2Ge", "space_group": "Fm-3m", "share_of_atoms": 0.5, "formation_energy_eV_per_atom": -0.351, "structure_is_from": "the Materials Project"}, {"formula": "SrMgGe", "space_group": "P4/nmm", "share_of_atoms": 0.5, "formation_energy_eV_per_atom": -0.64, "structure_is_by_analogy": true}], "energy_above_that_mixture_meV_per_atom": 51}, "notes_on_the_results": {"notes": ["The formation energy is relative to fcc Sr (ferromagnetic in r²SCAN, unlike the real metal; the moments lower it by about 8 meV per atom), hcp Mg and diamond Ge.", "The relaxed crystal is itself among the listed phases, one from Alexandria.", "No lower state came from starting with parallel or opposed spins.", "Its electrons could fill whole bands, but these overlap the next by at least 0.71 eV."]}, "run_times": {"relaxation_and_ground_state": ["The learned potential PET-MAD, first guess at the structure, which DFT may not use (18 atoms): 17 s on 4 vCPUs (AMD EPYC).", "r²SCAN single point (18 atoms, 24 k-points, spin-polarised): 32 s on 4 vCPUs (AMD EPYC).", "r²SCAN single point, 10 runs: from 9 s (18 atoms, 96 k-points, light settings) to 34 s (36 atoms, 48 k-points, spin-polarised, light settings) on 16 vCPUs (AMD EPYC), summing to 3.6 min.", "r²SCAN relaxation, 2 runs (18 atoms, 4 steps): 17 s (108 k-points) and 32 s (240 k-points) on 16 vCPUs (AMD EPYC).", "r²SCAN single point with band energies (18 atoms, 120 k-points, bands at 168 k-points): 28 s on 16 vCPUs (AMD EPYC).", "Together these used 82 vCPU-minutes."]}}